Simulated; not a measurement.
{"series": "Capture at the levels of Na_Al in α-Al₂O₃", "what_changes": "the charge", "about": "These values are gathered from the members' own records, and the series may have further members that aren't given here. A pair of members is compared in the methods that have both. The methods disagree on it if two put it in opposite orders, each by more than any stated margin, and it's otherwise too close to tell if one is within that margin. Signs are counted likewise. A percentage is null where the mean size is within the margin. Agreement between methods doesn't show that they're right.", "quantities": [{"quantity": "the level above the valence band, in eV", "methods_and_checks": ["DFT, in supercells of 120 to 224 sites, with the screened hybrid HSE06, r²SCAN with 1/ε∞ of exact exchange (DD-r²SCAN), the middle-range hybrid HISS and plain r²SCAN. Each has its own band edges and its own curves, along the line between the two charges' minima. A small v is a vacancy. HSE06's levels passed their lab check, missing 55 measured ones, mostly in Si, Ge and GaN, by 0.13 eV on average (10% of the gap), while HISS's and r²SCAN's failed it. HSE06's differences within a host missed by 0.14 eV, nearly their own mean size, its only three in oxides were about 0.4 eV too shallow, and no gate oxide or silicon nitride was checked."], "members": [{"member": "(+2/+1)", "note": "Its own record has further notes. It's outside the gap in r²SCAN.", "HSE06": 0.4, "DD-r²SCAN": 1.29, "HISS": 1.04, "r²SCAN": -0.88}, {"member": "(+1/0)", "note": "Its own record has further notes.", "HSE06": 0.82, "DD-r²SCAN": 1.79, "HISS": 1.25, "r²SCAN": 0.22}, {"member": "(0/-1)", "note": "Its own record has further notes.", "HSE06": 1.17, "DD-r²SCAN": 2.16, "HISS": 1.62, "r²SCAN": 0.57}, {"member": "(-1/-2)", "note": "Its own record has further notes.", "HSE06": 1.52, "DD-r²SCAN": 2.53, "HISS": 1.99, "r²SCAN": 0.92}], "agreement": {"margin": 0.03, "all methods": {"on_each_member's_sign": {"agree": 3}, "on_each_pair's_order": {"agree": 6, "disagree": 0}}, "DD-r²SCAN against HSE06": {"on_each_member's_sign": {"agree": 4, "disagree": 0}, "on_each_pair's_order": {"agree": 6, "disagree": 0}, "mean_difference": 0.965, "mean_absolute_difference_as_percent_of_the_mean_size": 98.7, "mean_absolute_difference_in_changes_between_members_as_percent_of_their_mean_size": 10.2}, "HISS against HSE06": {"on_each_member's_sign": {"agree": 4, "disagree": 0}, "on_each_pair's_order": {"agree": 6, "disagree": 0}, "mean_difference": 0.498, "mean_absolute_difference_as_percent_of_the_mean_size": 50.9, "mean_absolute_difference_in_changes_between_members_as_percent_of_their_mean_size": 17.5}, "r²SCAN against HSE06": {"on_each_member's_sign": {"agree": 3}, "on_each_pair's_order": {"agree": 6, "disagree": 0}, "mean_difference": -0.77, "mean_absolute_difference_as_percent_of_the_mean_size": 78.8, "mean_absolute_difference_in_changes_between_members_as_percent_of_their_mean_size": 55.0}}}, {"quantity": "the mean of the two charges' relaxation energies, in eV", "methods_and_checks": ["DFT, in supercells of 120 to 224 sites, with the screened hybrid HSE06, r²SCAN with 1/ε∞ of exact exchange (DD-r²SCAN), the middle-range hybrid HISS and plain r²SCAN. Each has its own band edges and its own curves, along the line between the two charges' minima. A small v is a vacancy. These missed their lab check: 20 in HSE06, mostly in GaN, were too large by 0.17 eV on average (53% of their mean), as an offset and not a factor, though changes within a host were good to 28%."], "members": [{"member": "(+2/+1)", "note": "Its own record has further notes. HISS's rests on an extended curve.", "HSE06": 3.0, "DD-r²SCAN": 3.34}, {"member": "(+1/0)", "note": "Its own record has further notes. HSE06's and r²SCAN's rest on an extended curve.", "HSE06": 1.28, "DD-r²SCAN": 1.56, "HISS": 1.55, "r²SCAN": 0.59}, {"member": "(0/-1)", "note": "Its own record has further notes. r²SCAN's rests on an extended curve.", "HSE06": 1.21, "DD-r²SCAN": 1.58, "HISS": 1.57, "r²SCAN": 0.61}, {"member": "(-1/-2)", "note": "Its own record has further notes.", "HSE06": 1.32, "DD-r²SCAN": 1.59, "HISS": 1.59, "r²SCAN": 0.6}]}, {"quantity": "the classical barrier to capturing a hole, in eV, where the level is in the gap and the curves give one under 2.5", "methods_and_checks": ["DFT, in supercells of 120 to 224 sites, with the screened hybrid HSE06, r²SCAN with 1/ε∞ of exact exchange (DD-r²SCAN), the middle-range hybrid HISS and plain r²SCAN. Each has its own band edges and its own curves, along the line between the two charges' minima. A small v is a vacancy. These missed their lab check: half of 16 in HSE06 were 0.12 to 2.3 eV where the measured activation energy is under 0.09, so a high one doesn't show that the real capture is slow."], "members": [{"member": "(+2/+1)", "note": "Its own record has further notes. HSE06's and HISS's rest on an extended curve."}, {"member": "(+1/0)", "note": "Its own record has further notes. HSE06's and DD-r²SCAN's rest on an extended curve.", "HSE06": 0.05, "DD-r²SCAN": 0.02, "HISS": 0.01, "r²SCAN": 0.06}, {"member": "(0/-1)", "note": "Its own record has further notes. HSE06's, DD-r²SCAN's, HISS's and r²SCAN's rest on an extended curve.", "HSE06": 0.0, "HISS": 0.0, "r²SCAN": 0.0}, {"member": "(-1/-2)", "note": "Its own record has further notes. HSE06's, DD-r²SCAN's, HISS's and r²SCAN's rest on an extended curve.", "HSE06": 0.04, "HISS": 0.04, "r²SCAN": 0.07}]}]}